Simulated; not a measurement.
{"material": "LaRh6Ge4", "space_group": "P-6m2 (187)", "method": "Plane-wave PAW DFT in our DFT code, on a perfect, fully ordered crystal, which may really be disordered, or stable only at another pressure or temperature. The main method, r²SCAN, relaxed it at 0 K within its space group, and searched its primitive cell for a lower electronic or magnetic state. Its Fermi surface is in r²SCAN, PBEsol, LAK (the meta-GGA of Lebeda, Aschebrock and Kümmel), HSE06 and r²SCAN with spin–orbit coupling, all from that structure and any moments, with no further search. Spin–orbit coupling is left out unless it's named. The interpolated bands were cut into sheets at a row of energies, for a thermal mean at 295 K, and Chambers's formula was summed over the electrons' semiclassical orbits on them, without magnetic breakdown. Except in any section on phonons, the scattering isn't calculated. Every state is assumed to have either the same mean free path λ or the same relaxation time, whose size then cancels from the weak-field Hall coefficient. In r²SCAN with spin–orbit coupling the sheets are the program's coarser ones, since the run with the usual ones failed. The Hall tensors for assumed scattering in r²SCAN with spin–orbit coupling, at 295 K, and any bands' parts of them, come instead from further runs, in which our own code summed the weak-field limit of Chambers's formula over the sheets' triangles, with no orbits. Those sheets were cut at the usual accuracy, though in r²SCAN with spin–orbit coupling without the program's optional refinement.", "definitions": "The Hall tensor R is that of E = (R B) × J, and is negative for electrons. Its mean is a third of its trace. The Hall density is 1/|eR|, from that mean, and counts the carriers only for a single round pocket. ρλ is the resistivity times an equal path, and its mean is that of the mean conductivity. The Hall mobility is the size of the mean R over the mean resistivity, so in an anisotropic metal it mixes directions. It's left out where the anisotropy is extreme, or puts it above the mobility for every choice of axes. The ballistic conductance is per area of the named plane. x lies along a, y in the plane of a and b, and z at right angles to both.", "tests": "Our tests, as shares of a Hall tensor's largest component (or of 0.5e-10 m³/C, if that is more), for assumed scattering: in the main method, finer meshes and sheets moved about 4,000 metals' tensors at 0 K by a median 0.3%, about one in 100 by over 10%, and the worst by 56%. Our own sum over the triangles stands in for the orbits where the usual sheets failed, where ρλ differs over tenfold between directions, or where the tensors at 0 and 295 K lie very far apart. In PBEsol, VASP with BoltzTraP2 repeated 131 cells of up to 8 atoms within a median 2.5% for equal paths and 5% for equal times, though a tenth were over about 20% off, and the worst 73%. The finer settings moved the mean transverse magnetoresistance at 100 T nm by a median 0.3% of itself and up to 20%, where it's over 0.001%. HSE06's k-mesh is twice as coarse as the others', and neither it nor the phonons' meshes were tested.", "lab_check": "Our Hall coefficients missed their lab check, which was fixed beforehand for equal paths. In 15 nonmagnetic compounds at room temperature, two of them silicides and none an aluminide, the main method's differed from the measured ones by a median 59%, with one sign wrong, and 5 of 14 elements' signs were wrong too. For equal times the compounds' differed by 57%, with no sign wrong. With the phonons' own scattering they differed by 39%, with no sign wrong, in the 14 that gave a value. Most of the measurements are of films or were read off figures, and three doubtful ones were left out. Other studies of three of our worst misses, which we looked for only afterwards, differ from those used by up to tenfold and lie nearer to ours, so these figures may overstate our errors up to twofold.", "doubts": ["Some of these results are doubtful; see the notes after them."], "with_the_phonons'_scattering": "Its phonons weren't calculated, so its stability is unchecked too.", "Hall_coefficient_at_295_K_for_assumed_scattering_1e-10_m3_C": {"r²SCAN": {"equal_mean_free_paths": {"field along a": 4.18, "field along c": -10.2, "mean": -0.605}, "equal_relaxation_times": {"field along a": 3.86, "field along c": -12.6, "mean": -1.64}}, "PBEsol": {"equal_mean_free_paths": {"field along a": 3.95, "field along c": -9.78, "mean": -0.63}, "equal_relaxation_times": {"field along a": 3.61, "field along c": -12.2, "mean": -1.68}}, "LAK": {"equal_mean_free_paths": {"field along a": 4.39, "field along c": -10.1, "mean": -0.439}, "equal_relaxation_times": {"field along a": 3.82, "field along c": -12.4, "mean": -1.58}}, "HSE06": {"equal_mean_free_paths": {"field along a": 5.1, "field along c": -10.7, "mean": -0.155}, "equal_relaxation_times": {"field along a": 3.91, "field along c": -13.4, "mean": -1.86}}, "r²SCAN with spin–orbit coupling": {"equal_mean_free_paths": {"field along a": 4.41, "field along c": -10.3, "mean": -0.488}, "equal_relaxation_times": {"field along a": 3.89, "field along c": -12.5, "mean": -1.56}}}, "its_mean_for_equal_paths": {"sign": "All 5 methods with a value have it negative, though they share that assumption.", "range_across_methods_1e-10_m3_C": 0.475, "as_percent_of_their_mean_size": 100.0}, "by_band_in_r²SCAN_for_equal_paths": {"about": "The bands near the Fermi level, upwards in energy, but for those with next to no part. Two that a screw axis sticks together on a face of the zone count as one.", "bands": [{"percent_of_the_conductivity": 26.7, "part_of_the_mean_Hall_coefficient_1e-10_m3_C": 4.01}, {"percent_of_the_conductivity": 52.8, "part_of_the_mean_Hall_coefficient_1e-10_m3_C": -0.845}, {"percent_of_the_conductivity": 19.7, "part_of_the_mean_Hall_coefficient_1e-10_m3_C": -3.38}, {"percent_of_the_conductivity": 0.7, "part_of_the_mean_Hall_coefficient_1e-10_m3_C": -0.339}, {"percent_of_the_conductivity": 0.0, "part_of_the_mean_Hall_coefficient_1e-10_m3_C": -0.054}]}, "magnetoresistance": {"about": "The rise of the resistivity in a field, in % and to no finer than 0.001, for equal paths. It depends only on the field times the path. A mean is over fields and currents along x, y and z. These values have no lab check.", "transverse_mean": {"r²SCAN": {"100 T nm": 1.3, "1000 T nm": 35.0}, "PBEsol": {"100 T nm": 1.3, "1000 T nm": 36.0}, "LAK": {"100 T nm": 1.1, "1000 T nm": 33.0}, "HSE06": {"100 T nm": 1.1, "1000 T nm": 35.0}, "r²SCAN with spin–orbit coupling": {"100 T nm": 1.2, "1000 T nm": 34.0}}, "longitudinal_mean": {"r²SCAN": {"100 T nm": 0.36, "1000 T nm": 9.0}, "PBEsol": {"100 T nm": 0.35, "1000 T nm": 8.9}, "LAK": {"100 T nm": 0.33, "1000 T nm": 8.8}, "HSE06": {"100 T nm": 0.31, "1000 T nm": 9.1}, "r²SCAN with spin–orbit coupling": {"100 T nm": 0.31, "1000 T nm": 8.8}}, "in_r²SCAN_at_100_T_nm": {"field along x": {"current along x": 0.48, "current along y": 1.1, "current along z": 2.0}, "field along y": {"current along x": 1.2, "current along y": 0.48, "current along z": 2.0}, "field along z": {"current along x": 0.64, "current along y": 0.64, "current along z": 0.1}}}, "Fermi_surface": {"r²SCAN": {"rho_lambda_1e-16_ohm_m2": {"along a": 25.8, "along c": 17.6, "mean": 22.3}, "mean_speed_1e5_m_s": 4.49, "ballistic_conductance_1e15_S_m2": {"(0001)": 0.403, "(10-10)": 0.307, "(11-20)": 0.309, "(10-11)": 0.366}}, "PBEsol": {"rho_lambda_1e-16_ohm_m2": {"along a": 25.5, "along c": 17.4, "mean": 22.1}, "mean_speed_1e5_m_s": 4.24, "ballistic_conductance_1e15_S_m2": {"(0001)": 0.406, "(10-10)": 0.31, "(11-20)": 0.313, "(10-11)": 0.37}}, "LAK": {"rho_lambda_1e-16_ohm_m2": {"along a": 25.7, "along c": 17.8, "mean": 22.4}, "mean_speed_1e5_m_s": 4.59, "ballistic_conductance_1e15_S_m2": {"(0001)": 0.401, "(10-10)": 0.308, "(11-20)": 0.31, "(10-11)": 0.363}}, "HSE06": {"rho_lambda_1e-16_ohm_m2": {"along a": 29.9, "along c": 17.4, "mean": 24.1}, "mean_speed_1e5_m_s": 5.48, "ballistic_conductance_1e15_S_m2": {"(0001)": 0.393, "(10-10)": 0.272, "(11-20)": 0.275, "(10-11)": 0.353}}, "r²SCAN with spin–orbit coupling": {"rho_lambda_1e-16_ohm_m2": {"along a": 25.6, "along c": 17.9, "mean": 22.3}, "mean_speed_1e5_m_s": 4.41, "ballistic_conductance_1e15_S_m2": {"(0001)": 0.398, "(10-10)": 0.309, "(11-20)": 0.31, "(10-11)": 0.364}}}, "at_0_K": {"Hall_coefficient_1e-10_m3_C": {"r²SCAN": {"equal_mean_free_paths": {"field along a": 3.81, "field along c": -10.4, "mean": -0.941}, "equal_relaxation_times": {"field along a": 3.99, "field along c": -12.9, "mean": -1.63}}}, "largest_change_of_a_component_with_finer_meshes_and_sheets_in_r²SCAN": {"equal_mean_free_paths": {"1e-10_m3_C": 0.004, "percent_of_the_largest_component": 0.0}, "equal_relaxation_times": {"1e-10_m3_C": 0.002, "percent_of_the_largest_component": 0.0}}}, "copper_calculated_likewise": {"Hall_coefficient_at_295_K_1e-10_m3_C": {"with_the_phonons'_scattering": {"r²SCAN": -0.399, "PBEsol": -0.389, "RPBE": -0.477}, "equal_mean_free_paths": {"r²SCAN": -0.357, "PBEsol": -0.358, "LAK": -0.35, "HSE06": -0.375}, "equal_relaxation_times": {"r²SCAN": -0.452, "PBEsol": -0.453, "LAK": -0.444, "HSE06": -0.472}}, "transverse_magnetoresistance_at_100_T_nm_percent": {"r²SCAN": 0.027, "PBEsol": 0.027, "LAK": 0.027, "HSE06": 0.028}}, "structure_in_r²SCAN": {"conventional_cell": {"lengths_A": [7.1764, 7.1764, 3.8829], "angles_deg": [90.0, 90.0, 120.0]}, "primitive_vectors_A": [[7.1764, 0.0, 0.0], [-3.5882, 6.2149, 0.0], [0.0, 0.0, 3.8829]], "fractional_sites": [["La", 0.0, 0.0, 0.0], ["Rh", 0.5329, 0.4671, 0.0], ["Rh", 0.5329, 0.0658, 0.0], ["Rh", 0.9342, 0.4671, 0.0], ["Rh", 0.2012, 0.7988, 0.5], ["Rh", 0.2012, 0.4024, 0.5], ["Rh", 0.5976, 0.7988, 0.5], ["Ge", 0.3333, 0.6667, 0.0], ["Ge", 0.7999, 0.2001, 0.5], ["Ge", 0.7999, 0.5999, 0.5], ["Ge", 0.4001, 0.2001, 0.5]]}, "notes_on_the_results": {"doubts": ["In r²SCAN its bands' parts of the mean Hall coefficient for equal paths nearly cancel, so unequal scattering could change even its sign."]}, "run_times": ["r²SCAN relaxation of the crystal, with a search for lower electronic states, in our DFT code (11 atoms): 125 s on 32 vCPUs (Intel Xeon).", "r²SCAN Fermi sheets at 295 K, with their orbits in a magnetic field, in our DFT code (11 atoms): 652 s on 16 vCPUs (Intel Xeon).", "r²SCAN Fermi sheets at 0 K, with their orbits in a magnetic field, in our DFT code, 2 runs (11 atoms): 43 to 74 s each on 16 vCPUs (Intel Xeon).", "PBEsol Fermi sheets at 295 K, with their orbits in a magnetic field, in our DFT code (11 atoms): 176 s on 16 vCPUs (Intel Xeon).", "LAK Fermi sheets at 295 K, with their orbits in a magnetic field, in our DFT code (11 atoms): 149 s on 16 vCPUs (AMD EPYC).", "HSE06 Fermi sheets at 295 K, with their orbits in a magnetic field, in our DFT code (11 atoms): 204 s on 16 vCPUs (Intel Xeon).", "r²SCAN with spin–orbit coupling Fermi sheets at 295 K, with their orbits in a magnetic field, in our DFT code, in which at least one calculation stopped for want of memory: 148 s on 16 vCPUs (AMD EPYC).", "r²SCAN with spin–orbit coupling Fermi sheets at 295 K, with their orbits in a magnetic field, in our DFT code (11 atoms): 153 s on 16 vCPUs (Intel Xeon).", "r²SCAN with spin–orbit coupling Fermi sheets at 295 K, for the sum over their triangles, in our DFT code (11 atoms): 101 s on 16 vCPUs (AMD EPYC)."]}